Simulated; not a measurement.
{"formula": "Zn2Mo3O8", "space_group": "P6_3mc", "property": "relaxed structure and ground state", "method": {"name": "HSEsol", "program": "dft", "in_general": "The crystal is relaxed with density functional theory in a plane-wave PAW code, using HSEsol, a hybrid of PBEsol with a quarter of exact exchange at short range, with spin. DFT starts from a learned potential's guess (PET-MAD or PET-OMat) where that lies near the starting structure, and from the starting structure too where the guess goes far. A few collinear magnetic orders are tried wherever a moment survives, and the relaxation keeps the starting symmetry unless such an order lowers it. All this is at 0 K, for perfectly ordered crystals, without zero-point energy, spin–orbit coupling, a Hubbard U or long-range dispersion forces. Here r²SCAN relaxes each crystal first and searches its magnetic orders. HSEsol then relaxes it again on a coarser k-mesh, and its energy is corrected to the usual mesh by the change that r²SCAN shows between the two. In HSE06, where we tested it, that leaves an error of about 2 meV per atom in an insulator, and up to 20 in a metal. Where both functionals give a crystal no moments and a gap of over 0.15 eV, and r²SCAN shows that the coarser mesh displaces its structure, that is corrected in the same way.", "caveats": ["HSEsol keeps HSE06's screening length, which HSE06's authors chose partly by its agreement with 13 solids' measured band gaps, and this crystal may have been among them."]}, "values": {"volume_Å3_per_atom": 10.68, "density_g_per_cm3": 6.54, "formation_energy_eV_per_atom": -1.924, "band_gap_eV": 2.98, "least_direct_gap_eV": 2.98, "magnetic_order": "none"}, "structure": {"cell": {"a": 5.701, "c": 9.863}, "sites": [["Zn", "2b", "1/3", "2/3", 0], ["Zn", "2b", "1/3", "2/3", 0.4336], ["Mo", "6c", 0.1452, 0.8548, 0.699], ["O", "2a", 0, 0, 0.058], ["O", "2b", "1/3", "2/3", 0.8039], ["O", "6c", 0.1663, 0.8337, 0.3151], ["O", "6c", 0.4882, 0.5118, 0.5847]], "relaxed_in": "HSEsol", "starting_structure": "a measured one from the Crystallography Open Database", "before_relaxation": {"space_group": "P6_3mc", "cell": {"a": 5.784, "c": 9.9}, "sites": [["Zn", "2b", "1/3", "2/3", 0], ["Zn", "2b", "1/3", "2/3", 0.4353], ["Mo", "6c", 0.146, 0.854, 0.6986], ["O", "2a", 0, 0, 0.0567], ["O", "2b", "1/3", "2/3", 0.8034], ["O", "6c", 0.1672, 0.8328, 0.3152], ["O", "6c", 0.4884, 0.5116, 0.5823]]}}, "measured": ["Measured at an unlisted temperature: a = 5.784 Å and c = 9.900 Å (Abe et al., Journal of Solid State Chemistry, 2009; COD 1563740). The relaxed volume is 3.2% smaller. In the measured cell, the relaxed fractional coordinates put every atom within 0.03 Å of its measured place."], "notes_on_the_results": {"notes": ["Relaxed Zn₂Mo₃O₈: space group P6_3mc, 26 atoms in the primitive cell, 10.68 Å³ per atom, 6.54 g/cm³", "Neighbours: Zn1 has 4 O (1 at 1.93 and 3 at 1.95 Å) [ZnO₄ tetrahedron, angles 103 to 115°]. Zn2 has 6 O (3 at 2.02 and 3 at 2.14 Å) [ZnO₆ octahedron, angles 77 to 96°]. Mo has 6 O at 1.93 to 2.13 Å and 2 Mo at 2.48 Å [MoO₆ octahedron, uneven bonds, angles 79 to 101°]. O1 has 3 Mo at 2.00 Å. O2 has 1 Zn at 1.93 Å and 3 Mo at 2.13 Å. O3 has 2 Mo at 1.93 Å and 1 Zn at 2.02 Å. O4 has 2 Zn at 1.95 and 2.14 Å and 2 Mo at 2.05 Å. The shortest Zn–Mo distance is 3.21 Å and Zn–Zn 3.36 Å.", "Formation energy: −1.924 eV per atom, from hcp Zn (space group P6_3/mmc), bcc Mo (space group Im-3m) and O₂ molecules.", "Magnetism: no moments.", "r²SCAN had relaxed the crystal to 10.98 Å³ per atom.", "Band gap (HSEsol): 2.98 eV, direct, at a point near k = (0.43, 0, 0). The valence bands are as high at a point near k = (0.29, 0.21, 0), to within 0.01 eV. On this structure r²SCAN's gap is 2.00 eV, and its least direct gap is 2.01 eV. Here k is in the reciprocal axes of the conventional cell."]}, "run_times": {"this_calculation": ["The learned potential PET-MAD, first guess at the structure, which DFT may not use (26 atoms): 13 s on 4 vCPUs (AMD EPYC).", "r²SCAN single point, 4 runs (26 atoms): from 9 s (32 k-points) to 41 s (196 k-points) on 4 vCPUs, summing to 1.9 min.", "r²SCAN relaxation (26 atoms, 48 k-points, 6 steps): 7 s on 16 vCPUs (AMD EPYC).", "HSEsol relaxation (26 atoms, 32 k-points, 8 steps): 8.9 min on 16 vCPUs (Intel Xeon).", "r²SCAN single point with band energies (26 atoms, 48 k-points, bands at 50 k-points): 15 s on 16 vCPUs (Intel Xeon).", "r²SCAN single point with band energies (26 atoms, 48 k-points, bands at 13 k-points): 16 s on 4 vCPUs (AMD EPYC).", "HSEsol single point with band energies (26 atoms, 48 k-points, bands at 2 k-points): 96 s on 16 vCPUs (Intel Xeon).", "Together these used 3.1 vCPU-hours."]}}